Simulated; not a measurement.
{"formula": "Hg2V3Br8", "space_group": "C2/m", "property": "band gap", "method": {"name": "HSE06, without phonons or spin–orbit coupling", "program": "dft", "known_error": "In our tests on 44 magnetic insulators of 3d metals, HSE06 missed the measured gap, mostly an edge of absorption, by 0.7 eV on average, and was usually too wide."}, "notes": ["The least direct gap is taken within one spin.", "HSE06's band edges were sought on its k-mesh, at points where the ground state's bands lie at or near their edges, and where its own levels pointed to a narrower gap. So a place that symmetry doesn't fix is usually taken from those bands, and is only rough.", "HSE06 can hold up moments and open a false gap in a compound that is really a metal, as many with one d electron or a mixed valence are.", "HSE06 with spin–orbit coupling isn't set up here for magnets.", "Spin–orbit coupling, which is left out, may change this gap.", "Coordinates of k are in the reciprocal axes of the conventional cell.", "The remaining notes are on the crystal's structure and ground state.", "r²SCAN+U+rVV10 can choose the wrong magnetic order, or give one to a crystal that really has none."], "caution": "The crystal's structure or ground state is in some doubt; see the notes after the results.", "values": {"band_gap_eV": 0.21, "gap_type": "indirect", "valence_top_at": "Γ", "conduction_bottom_at": "near k = (0, 0.5, 0)", "least_direct_gap_eV": 0.27, "least_direct_gap_at": "Γ", "band_gap_with_spin_orbit_eV": null, "sizes_of_the_largest_moments_within_atomic_spheres_μB": {"V": 2.23}}, "structure": {"cell": {"a": 17.705, "b": 7.414, "c": 6.453, "beta": 93.01}, "sites": [["Hg", "4i", 0.2528, 0, 0.992], ["V", "2a", 0, 0, 0], ["V", "4h", 0, 0.2582, 0.5], ["Br", "4i", 0.0847, 0, 0.3455], ["Br", "4i", 0.4128, 0, 0.6306], ["Br", "8j", 0.0796, 0.2411, 0.8445]], "relaxed_in": "r²SCAN+U+rVV10 (U = 1 eV on V)", "starting_structure": "a calculated one from the Alexandria database"}, "ground_state": {"method": "r²SCAN+U+rVV10", "program": "dft", "energy_above_hull_meV_per_atom": 159, "band_gap_eV": 0.0, "band_gap_with_spin_orbit_eV": 0.0, "magnetic_order": "ferromagnetic", "kind_of_order_is_decided_in_this_method": false}, "notes_on_the_results": {"notes": ["Both edges belong to the majority spin.", "The remaining notes are on the crystal's structure and ground state.", "The crystal's strongest bonds, judged by their lengths, formed layers before its relaxation, and now form a three-dimensional network.", "The magnetic order is undecided, since the lowest states are too close to rank with confidence.", "The crystal comes out as a metal with its U, which suits insulators: a U favours moments, and an order of charges or orbitals that would open a gap can be missed."]}, "run_times": {"this_property": ["HSE06 single point with band energies, 3 runs (13 atoms, 48 k-points, spin-polarised): from 39 s (bands at 4 k-points) to 69 s (bands at 5 k-points) on 32 vCPUs, summing to 3.0 min.", "PBEsol+U single point, 2 runs (13 atoms, 9 k-points, spin-polarised): 6 to 15 s each on 4 vCPUs.", "PBEsol+U search for the lowest filling of the orbitals (13 atoms, 9 k-points, spin-polarised, light settings): 1.8 min on 4 vCPUs (Intel Xeon).", "Together these used 1.7 vCPU-hours."]}}